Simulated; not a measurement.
{"formula": "SrLaAg3", "space_group": "Cmcm", "property": "relaxed structure and formation energy", "method": {"name": "r²SCAN", "program": "dft", "known_error": "On alloys and other crystals with few anions or none in our tests, it missed measured formation enthalpies by 0.05 eV per atom and volumes by 1.5% on average. Its competing phases and elements may have used any of our builds. Put on one zero, their energies agreed within 0.13 meV per atom in nine of ten, but about one magnetic run in fifty ended in another state."}, "notes": ["A learned potential took the relaxation's first steps, and DFT finished it. No distortion of lower symmetry was looked for, except any that an order of spins or orbitals brings, so the crystal may be unstable against one.", "The hull is built from a list of measured and predicted phases of these elements, in the same method. Most of those were relaxed by a learned potential and then loosely by DFT, which in a few left the potential's cell as it was.", "In our tests the cohesive energies of 22 transition metals missed by 0.4 eV per atom on average, and a compound carries its elements' errors in proportion.", "The states at the Fermi level are averaged over about 0.1 eV.", "A label such as Ag1 counts that element's sites, in the structure's order.", "The formation energy is relative to fcc Sr (ferromagnetic in r²SCAN, unlike the real metal; the moments lower that metal by about 8 meV per Sr atom), double hcp La and fcc Ag.", "Our list of phases has no other structure of this formula, so none was compared.", "r²SCAN can give a metal moments that are too large, or that the real one lacks, and can choose the wrong order."], "caution": "Some of these results are doubtful; see the notes after them.", "values": {"formation_energy_eV_per_atom": -0.261, "energy_above_hull_meV_per_atom": 35, "cohesive_energy_eV_per_atom": 3.13, "band_gap_eV": 0.0, "states_at_fermi_level_per_eV_per_atom": 0.55, "unenhanced_sommerfeld_coefficient_mJ_per_K2_per_mol_of_atoms": 1.3, "density_g_per_cm3": 6.6, "volume_Å3_per_atom": 27.68, "magnetic_order": "ferromagnetic", "kind_of_order_is_decided_in_this_method": false, "net_moment_μB_per_formula_unit": 0.43, "dimensions_of_bonding": 3, "is_polar": false, "nearest_neighbours_Å": {"Ag–Ag": 2.73, "La–Ag": 3.23, "Sr–Ag": 3.38}, "neighbours": {"Sr": "12 Ag at 3.38 to 3.62 Å", "La": "7 Ag (4 at 3.23, 2 at 3.26 and 1 at 3.49 Å) and 6 La (4 at 4.02 and 2 at 4.09 Å)", "Ag1": "3 Ag (1 at 2.75 and 2 at 2.83 Å), 2 La at 3.26 Å and 4 Sr at 3.39 Å", "Ag2": "3 Ag (2 at 2.73 and 1 at 2.75 Å) and 6 Sr (4 at 3.38 and 2 at 3.47 Å)", "Ag3": "2 Ag at 2.83 Å (111° apart), 5 La (4 at 3.23 and 1 at 3.49 Å) and 2 Sr at 3.62 Å"}, "lowest_mixture_of_other_formulas": [{"formula": "LaAg2", "space_group": "Imma", "share_of_atoms": 0.6, "formation_energy_eV_per_atom": -0.3, "structure_is_from": "the Materials Project"}, {"formula": "SrAg", "space_group": "Pnma", "share_of_atoms": 0.4, "formation_energy_eV_per_atom": -0.289, "structure_is_from": "the Materials Project"}], "energy_above_that_mixture_meV_per_atom": 35}, "structure": {"cell": {"a": 4.087, "b": 29.144, "c": 4.647}, "sites": [["Sr", "4c", 0, 0.0717, 0.25], ["La", "4c", 0, 0.794, 0.25], ["Ag", "4c", 0, 0.381, 0.25], ["Ag", "4c", 0, 0.4753, 0.25], ["Ag", "4c", 0, 0.6742, 0.25]], "relaxed_in": "r²SCAN", "before_relaxation": {"source": "a calculated one from the Alexandria database", "space_group": "Cmcm", "cell": {"a": 4.03, "b": 29.002, "c": 4.796}, "sites": [["Sr", "4c", 0, 0.0732, 0.25], ["La", "4c", 0, 0.7937, 0.25], ["Ag", "4c", 0, 0.3798, 0.25], ["Ag", "4c", 0, 0.4757, 0.25], ["Ag", "4c", 0, 0.6767, 0.25]]}}, "notes_on_the_results": {"notes": ["The magnetic order is undecided, since a rougher run with opposed spins, which are slight within the atomic spheres, ended near or below parallel spins and wasn't followed up."]}, "run_times": {"relaxation_and_ground_state": ["The learned potential PET-MAD, first guess at the structure, which DFT may not use (10 atoms): 13 s on 4 vCPUs (AMD EPYC).", "r²SCAN single point, 5 runs (10 atoms): from 16 s (120 k-points, light settings) to 77 s (120 k-points, spin-polarised, light settings) on 4 vCPUs (AMD EPYC), summing to 3.1 min.", "r²SCAN single point, 11 runs: from 8 s (10 atoms, 200 k-points, spin-polarised, light settings) to 2.5 min (40 atoms, 72 k-points, spin-polarised, light settings) on 16 vCPUs (AMD EPYC), summing to 7.6 min.", "r²SCAN relaxation, 2 runs (10 atoms, 160 k-points): 19 s (spin-polarised, 6 steps) and 23 s (7 steps) on 16 vCPUs (AMD EPYC).", "r²SCAN single point with band energies (10 atoms, 432 k-points, bands at 177 k-points, spin-polarised): 28 s on 16 vCPUs (AMD EPYC).", "Together these used 2.6 vCPU-hours."]}}